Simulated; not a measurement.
{"formula": "KTl3Th2Te6", "space_group": "C2/m", "property": "electric field gradients and quadrupole couplings", "method": {"name": "r²SCAN+rVV10", "program": "dft", "known_error": "In our tests on 74 crystals, 83 quadrupole couplings of various elements lay typically 10% from the measured ones, and within 25% four times in five, though small ones can be far off."}, "notes": ["The gradients are for atoms at rest. Vzz is the tensor's principal value of largest size. A coupling is the size of eQVzz/h, for the isotope's tabulated quadrupole moment Q (Stone, IAEA, INDC(NDS)-0833, 2021). A site's number counts its element's sites in the structure's order.", "Spin–orbit coupling is left out, which can move the gradients at and beside Tl, Th and Te. In our tests it moved some heavy elements' by next to nothing, and Bi's in Bi₂Se₃ by over half.", "We haven't compared a gradient at Tl1, Tl2 and Th with measurement, so the known error doesn't cover it.", "The remaining notes are on the crystal's structure and ground state.", "Without spin–orbit coupling, a narrow gap in r²SCAN+rVV10 of a compound of Sb, Te, Hg or Tl can be too wide as well as too narrow."], "caution": "Some of these results are doubtful; see the notes after them.", "structure": {"cell": {"a": 20.875, "b": 4.595, "c": 9.721, "beta": 105.49}, "sites": [["K", "2a", 0, 0, 0], ["Tl", "2c", 0, 0, 0.5], ["Tl", "4i", 0.3461, 0, 0.1726], ["Th", "4i", 0.3344, 0, 0.6742], ["Te", "4i", 0.1737, 0, 0.5608], ["Te", "4i", 0.1766, 0, 0.1121], ["Te", "4i", 0.4816, 0, 0.7362]], "relaxed_in": "r²SCAN+rVV10", "starting_structure": "a calculated one from the Alexandria database"}, "values": {"sites": {"K": {"Vzz_1e21_V_per_m2": 1.37, "asymmetry": 0.53, "Vzz_axis": "at 81° to its shortest bond (to Te)", "isotope": "39K", "quadrupole_coupling_size_MHz": 2.0, "highest_NQR_line_MHz": 1.05}, "Tl1": {"Vzz_1e21_V_per_m2": 17.9, "asymmetry": 0.1}, "Tl2": {"Vzz_1e21_V_per_m2": -10.5, "asymmetry": 0.29}, "Th": {"Vzz_1e21_V_per_m2": -11.0, "asymmetry": 0.6, "isotope": "229Th", "quadrupole_coupling_size_MHz": 827, "highest_NQR_line_MHz": 234}, "Te1": {"Vzz_1e21_V_per_m2": -4.63, "asymmetry": 0.96}, "Te2": {"Vzz_1e21_V_per_m2": -3.79, "asymmetry": 0.97}, "Te3": {"Vzz_1e21_V_per_m2": -3.78, "asymmetry": 0.9}}}, "ground_state": {"method": "r²SCAN+rVV10", "program": "dft", "energy_above_hull_meV_per_atom": 49, "magnetic_order": "none"}, "notes_on_the_results": {"notes": ["Where the asymmetry is near 1, Vzz's sign and axis say little."]}, "run_times": {"this_property": ["r²SCAN+rVV10 single point with electric field gradients (12 atoms, 96 k-points): 17 s on 16 vCPUs (Intel Xeon)."]}}